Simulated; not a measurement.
{"formula": "RbMnPuO6", "space_group": "P312", "property": "refractive index and optical absorption", "method": {"name": "r²SCAN by independent particles, moved to HSE06's gap, without excitons, local fields, phonons or spin–orbit coupling", "program": "dft", "known_error": "We have no test on magnets, and in our tests on 54 other crystals with direct gaps over 1.2 eV, it missed the refractive index measured below the gap by 3% on average."}, "notes": ["Spin–orbit coupling, which is left out, splits a partly filled f shell, and may change the gap and this spectrum markedly.", "The onsets share the error of HSE06's gap. We have no test on such magnets, and in our tests on four magnetic dioxides of actinides HSE06 missed the measured gap by 0.3 eV on average.", "Coordinates of k are in the reciprocal axes of the conventional cell.", "The remaining notes are on the crystal's structure and ground state.", "A partly filled 5f shell has several states in r²SCAN, and a calculation can end in one that is up to 0.1 eV per atom above the lowest, with another gap and another ranking of the magnetic orders.", "r²SCAN puts the filled 5f levels of plutonium too high and the empty ones too low, so the real gap may be much wider than r²SCAN's, as it was by 1.5 to 2 eV in our tests of three dioxides.", "With spin–orbit coupling a gap in r²SCAN is usually too narrow, so it needn't be nearer the real one than the gap without.", "r²SCAN can choose the wrong magnetic order, or give one to a crystal that really has none."], "caution": "Some of these results are doubtful; see the notes after them.", "structure": {"cell": {"a": 5.182, "c": 6.363}, "sites": [["Rb", "1a", 0, 0, 0], ["Mn", "1d", "1/3", "2/3", 0.5], ["Pu", "1f", "2/3", "1/3", 0.5], ["O", "6l", 0.0147, 0.3797, 0.6662]], "relaxed_in": "r²SCAN", "starting_structure": "a calculated one from the Alexandria database"}, "values": {"refractive_index_at_long_wavelengths": 2.15, "electronic_permittivity": 4.62, "refractive_index_at_589_nm": 2.28, "refractive_index_at_589_nm_by_polarisation": {"across c": 2.41, "along c": 2.01}, "birefringence_at_long_wavelengths": 0.327, "birefringence_at_589_nm": 0.406, "abbe_number": null, "onset_of_direct_absorption_at_1_per_μm_eV": 2.68, "onset_above_band_gap_eV": 0.04, "onset_of_direct_absorption_at_10_per_μm_eV": 3.14, "direct_absorption_at_589_nm_per_μm": 0, "efficiency_of_an_ideal_solar_cell_0.5_μm_thick_by_direct_absorption_percent": 8.6}, "ground_state": {"method": "r²SCAN", "program": "dft", "energy_above_hull_meV_per_atom": 102, "magnetic_order": "ferromagnetic", "kind_of_order_is_decided_in_this_method": false}, "notes_on_the_results": {"notes": ["Every transition is moved up by 1.36 eV, which makes the least direct gap 2.64 eV, as in HSE06. That is also its band gap, to within 0.02 eV.", "The transition across r²SCAN's least direct gap, at a point near k = (0, 0, 0.38), is weak: its Kane energy 2|p|²/m is 0.02 eV, as a mean over polarisations. Several states lie at each end, and the Kane energy is summed over those at one end. The first transition at that point whose mean Kane energy is 1 eV or more lies 2.29 eV higher.", "The polarisations' onsets lie close together: their spread, from where one reaches 1 per μm to where all do, is 0.04 eV.", "Up to 10 eV, the mean ε₂, smoothed by 0.1 eV, has 7 peaks, of which the lowest in energy and the most prominent are 1.3 at 3.1 eV, 3.2 at 3.8 eV, 6.3 at 4.8 eV and 6.6 at 5.7 eV.", "The mean index rises by 0.1479 from 656 to 486 nm, for an Abbe number of 8.7, which doesn't count, since the crystal absorbs at or near those wavelengths.", "Sunlight (AM1.5G) offers 4.7 mA/cm² above the band gap of 2.63 eV, of which a film 500 nm thick on a mirror, with no reflection at its front, absorbs 4.0. With only the radiative loss of a perfect absorber with that gap, a film's efficiency would be 8.6%. That is as uncertain as the absorption near the edge.", "The shift exceeds the gap that it corrects, so the strength of the absorption near the edge is uncertain. Where that absorption is strong, the index is uncertain too, even at long wavelengths. In a magnet one shift for all transitions is crude, and those within an ion's own shell, which colour many such crystals, are missing. With Pu, spin–orbit coupling could lower the edge by anything from almost nothing to about 1.2 eV, and no value from this spectrum is corrected for that. If p, d or f levels of Pu form a band edge, spin–orbit coupling mixes them, which can brighten a weak or forbidden transition, though not one that parity forbids. r²SCAN misplaces the f levels of Pu, so the transitions from or to them are unreliable.", "The remaining notes are on the crystal's structure and ground state.", "The ground state's moments on plutonium are the spins alone, without the orbital moments that spin–orbit coupling brings. The real moments on plutonium, and their order, may be quite different, or they may vanish.", "The magnetic order is undecided, since the lowest states are too close to rank with confidence."]}, "run_times": {"this_property": ["HSE06 single point with band energies, 2 runs (9 atoms, 4×4×4 k-mesh, bands at 1 k-point, spin-polarised): 79 s to 1.7 min each on 16 vCPUs (Intel Xeon).", "PBEsol+U single point, 2 runs (9 atoms, 3×3×3 k-mesh, spin-polarised): 8 to 10 s each on 4 vCPUs (Intel Xeon).", "PBEsol+U search for the lowest filling of the orbitals (9 atoms, 3×3×3 k-mesh, spin-polarised, light settings): 53 s on 4 vCPUs (Intel Xeon).", "r²SCAN single point with independent-particle optics, 2 runs (9 atoms, 294 k-points, spin-polarised): 1.7 min (1 k-point for the optics, 30 empty bands) and 15 min (48 empty bands, k·p interpolation between the k-points) on 4 vCPUs (Intel Xeon).", "Together these used 2.0 vCPU-hours."]}}